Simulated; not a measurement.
{"formula": "Sr2Pt3AuAs4", "space_group": "P-4m2", "property": "relaxed structure and formation energy", "method": {"name": "r²SCAN", "program": "our DFT code", "known_error": "On compounds other than oxides and halides in our tests, it missed measured formation enthalpies by 0.06 eV per atom and volumes by 1.6% on average. Its competing phases and elements may have used any of our builds. Put on one zero, their energies agreed within 0.13 meV per atom in nine of ten, but about one magnetic run in fifty ended in another state."}, "notes": ["A learned potential took the relaxation's first steps, and DFT finished it. No distortion of lower symmetry was looked for, except any that an order of spins or orbitals brings, so the crystal may be unstable against one.", "The values with spin–orbit coupling rest on a further run, with no atom moved. All the others leave it out. In our tests on six compounds, our DFT code and VASP differed by 0.01 eV per atom on average in the coupling's effect on the formation energy.", "The hull is built from a list of measured and predicted phases of these elements, in the same method. Most of those were relaxed by a learned potential and then loosely by DFT, which in a few left the potential's cell as it was.", "In our tests the cohesive energies of 22 transition metals missed by 0.4 eV per atom on average, and a compound carries its elements' errors in proportion.", "The states at the Fermi level are averaged over about 0.1 eV.", "A label such as Pt1 counts that element's sites, in the structure's order.", "The formation energy is relative to fcc Sr (ferromagnetic in r²SCAN, unlike the real metal; the moments lower that metal by about 8 meV per Sr atom), fcc Pt, fcc Au and black As (not its usual form).", "Our list of phases has no other structure of this formula, so none was compared."], "structure": {"cell": {"a": 4.495, "c": 10.112}, "sites": [["Sr", "2g", 0, 0.5, 0.2512], ["Pt", "1a", 0, 0, 0], ["Pt", "2g", 0, 0.5, 0.6148], ["Au", "1b", 0.5, 0.5, 0], ["As", "1c", 0.5, 0.5, 0.5], ["As", "1d", 0, 0, 0.5], ["As", "2g", 0, 0.5, 0.8605]], "relaxed_in": "r²SCAN", "before_relaxation": {"source": "a calculated one from the Alexandria database", "space_group": "P-4m2", "cell": {"a": 4.532, "c": 10.214}, "sites": [["Sr", "2g", 0, 0.5, 0.2503], ["Pt", "1a", 0, 0, 0], ["Pt", "2g", 0, 0.5, 0.616], ["Au", "1b", 0.5, 0.5, 0], ["As", "1c", 0.5, 0.5, 0.5], ["As", "1d", 0, 0, 0.5], ["As", "2g", 0, 0.5, 0.8601]]}}, "values": {"formation_energy_eV_per_atom": -0.793, "energy_above_hull_meV_per_atom": 107, "cohesive_energy_eV_per_atom": 4.35, "band_gap_eV": 0.0, "states_at_fermi_level_per_eV_per_atom": 0.3, "unenhanced_sommerfeld_coefficient_mJ_per_K2_per_mol_of_atoms": 0.71, "density_g_per_cm3": 10.22, "volume_Å3_per_atom": 20.43, "magnetic_order": "none", "formation_energy_with_spin_orbit_eV_per_atom": -0.778, "band_gap_with_spin_orbit_eV": 0.0, "states_at_fermi_level_with_spin_orbit_per_eV_per_atom": 0.32, "dimensions_of_bonding": 3, "is_polar": false, "nearest_neighbours_Å": {"Pt–As": 2.48, "Au–As": 2.65, "Sr–As": 3.37}, "neighbours": {"Sr": "8 As at 3.37 Å, 6 Pt (2 at 3.39 and 4 at 3.45 Å) and 2 Au at 3.39 Å [1 more As at 3.95 Å]", "Pt1": "4 As at 2.65 Å, 4 Au at 3.18 Å and 4 Sr at 3.39 Å [PtAs₄ tetrahedron, angles 106 to 116°]", "Pt2": "5 As (1 at 2.48 and 4 at 2.53 Å) [distorted PtAs₅ square pyramid]", "Au": "4 As at 2.65 Å, 4 Pt at 3.18 Å and 4 Sr at 3.39 Å [AuAs₄ tetrahedron, angles 106 to 116°]", "As1 and As2": "4 Pt at 2.53 Å and 4 Sr at 3.37 Å", "As3": "3 Pt (1 at 2.48 and 2 at 2.65 Å), 2 Au at 2.65 Å and 4 Sr at 3.37 Å"}, "shortest_distances_of_other_pairs_Å": {"Pt–Pt": 3.94}, "lowest_mixture_of_other_formulas": [{"formula": "SrPt4As6", "space_group": "C2/c", "share_of_atoms": 0.478, "formation_energy_eV_per_atom": -0.769, "structure_is_from": "the Materials Project"}, {"formula": "SrPtAs", "space_group": "I4_1md", "share_of_atoms": 0.378, "formation_energy_eV_per_atom": -1.164, "structure_is_from": "Alexandria"}, {"formula": "SrAu5", "space_group": "P6/mmm", "share_of_atoms": 0.104, "formation_energy_eV_per_atom": -0.482, "structure_is_from": "the Materials Project"}, {"formula": "SrAuAs", "space_group": "P6_3/mmc", "share_of_atoms": 0.039, "formation_energy_eV_per_atom": -1.062, "structure_is_from": "the Materials Project"}], "energy_above_that_mixture_meV_per_atom": 107}, "notes_on_the_results": {"notes": ["Through its 8 As, Sr shares faces with 4 Sr and 5 Pt, edges with 4 Sr, 2 Pt and 2 Au, and corners with 4 Sr, 8 Pt and 4 Au. Through its 4 As, Pt1 shares edges with 4 Sr and 4 Au, and corners with 8 Sr and 8 Pt (Pt–As–Pt 116 to 122°). Through its 5 As, Pt2 shares faces with 5 Sr, edges with 4 Pt, and corners with 4 Sr, 6 Pt (Pt–As–Pt 122 to 125°) and 2 Au. Through its 4 As, Au shares edges with 4 Sr and 4 Pt, and corners with 8 Sr, 4 Pt and 4 Au (Au–As–Au 116°).", "No lower state came from starting with parallel or opposed spins."]}, "run_times": {"relaxation_and_ground_state": ["The learned potential PET-MAD, first guess at the structure, which DFT may not use (10 atoms): 12 s on 4 vCPUs (AMD EPYC).", "Our DFT code, r²SCAN single point, 9 runs (10 atoms): from 18 s (256 k-points, light settings) to 61 s (432 k-points) on 4 vCPUs (Intel Xeon), summing to 4.5 min.", "Our DFT code, r²SCAN single point, 3 runs (20 atoms, spin-polarised, light settings): from 12 s (98 k-points) to 19 s (128 k-points) on 16 vCPUs (AMD EPYC), summing to 48 s.", "Our DFT code, r²SCAN relaxation, 2 runs (10 atoms, 4 steps): 8 s (432 k-points) and 12 s (192 k-points) on 16 vCPUs (AMD EPYC).", "Our DFT code, r²SCAN single point with band energies (10 atoms, 216 k-points, bands at 115 k-points): 11 s on 16 vCPUs (AMD EPYC).", "Our DFT code, r²SCAN single point with density of states (10 atoms, 147 k-points, 1,176-point k-mesh for the density of states): 11 s on 16 vCPUs (AMD EPYC).", "Our DFT code, r²SCAN+SOC single point with density of states (10 atoms, 147 k-points, 1,176-point k-mesh for the density of states): 38 s on 16 vCPUs (AMD EPYC).", "Together these used 53 vCPU-minutes."]}}